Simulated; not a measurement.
{"formula": "Bi2AlS4Cl", "space_group": "C2/m", "property": "spin–orbit splittings at the band edges", "method": {"name": "r²SCAN with spin–orbit coupling", "program": "dft", "known_error": "In our tests on 11 semiconductors with no atom heavier than tellurium, r²SCAN's split-off energies were typically 5% under the measured ones (in Carrier and Wei, arXiv:cond-mat/0403409), while its gaps are usually too narrow, and its spin splittings have had only one test against measurement (Sakano et al., arXiv:1205.3005)."}, "notes": ["The bands, and so the gap, were made self-consistent with spin–orbit coupling, with no atom moved.", "The crystal has an inversion, which with time reversal keeps every level twofold, so no band's spins are split.", "Coordinates of k are in the reciprocal axes of the conventional cell.", "The remaining notes are on the crystal's structure and ground state.", "Without spin–orbit coupling, the gap in r²SCAN+rVV10 of a compound of Pb, Bi or Po can be far wider than the real one, as it is in PbTe and Bi₂Te₃.", "With spin–orbit coupling a gap in r²SCAN+rVV10 is usually too narrow, so it needn't be nearer the real one than the gap without."], "structure": {"cell": {"a": 12.04, "b": 3.769, "c": 8.849, "beta": 117.28}, "sites": [["Bi", "4i", 0.2042, 0, 0.7397], ["Al", "2a", 0, 0, 0], ["S", "4i", 0.153, 0, 0.2928], ["S", "4i", 0.3883, 0, 0.0568], ["Cl", "2d", 0, 0.5, 0.5]], "relaxed_in": "r²SCAN+rVV10", "starting_structure": "a calculated one, made by putting other elements into a structure from the Materials Project or the Crystallography Open Database and relaxing it with the learned potential PET-OMat"}, "values": {"r²SCAN_gap_without_the_coupling_eV": 2.14, "r²SCAN_gap_with_the_coupling_eV": 1.78, "valence_top_at": "Γ", "conduction_bottom_at": "zone-boundary point k = (1, 0, 0)", "valence_spin_splitting_meV": 0, "valence_spin_splitting_coefficient_α_eV_Å": 0, "conduction_spin_splitting_meV": 0, "conduction_spin_splitting_coefficient_α_eV_Å": 0}, "ground_state": {"method": "r²SCAN+rVV10", "program": "dft", "energy_above_hull_meV_per_atom": 11, "magnetic_order": "none"}, "notes_on_the_results": {"notes": ["Without the coupling, neither edge is a threefold level that lies clear of the other bands, so no split-off energy is given."]}, "run_times": {"this_property": ["r²SCAN single point, 2 runs (8 atoms): 9 s (54 k-points) and 17 s (240 k-points) on 4 vCPUs (Intel Xeon).", "r²SCAN single point with band energies, 3 runs (8 atoms, 54 k-points): from 13 s (bands at 42 k-points) to 20 s (bands at 106 k-points) on 4 vCPUs (Intel Xeon), summing to 46 s.", "r²SCAN+SOC single point with band energies (8 atoms, 54 k-points, with a search for the band edges over many further k-points): 16 s on 16 vCPUs (Intel Xeon).", "Together these used 9.1 vCPU-minutes."]}}